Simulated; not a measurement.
{"formula": "Bi2InS4I", "space_group": "C2/m", "property": "refractive index and optical absorption", "method": {"name": "r²SCAN with spin–orbit coupling, by independent particles, with the shift that would give HSE06's gap without the coupling, and without excitons, local fields or phonons", "program": "dft", "known_error": "In our tests it missed 15 measured gaps of compounds of Tl, Pb or Bi by 0.4 eV on average, mostly too low, and eight refractive indices were 4% too high."}, "notes": ["Each transition is smeared by 0.1 eV, which limits how well an onset is placed.", "Local fields would lower the index and the absorption most for light polarised perpendicular to its layers. In our tests on four layered semiconductors, that index less the one within the layers was 0.2 to 0.6 too high, so a large birefringence may be half the real one, and a small one many times too small or of the wrong sign.", "The remaining notes are on the crystal's structure and ground state.", "Without spin–orbit coupling, the gap in r²SCAN+rVV10 of a compound of Pb, Bi or Po can be far wider than the real one, as it is in PbTe and Bi₂Te₃.", "With spin–orbit coupling a gap in r²SCAN+rVV10 is usually too narrow, so it needn't be nearer the real one than the gap without."], "caution": "Some of these results are doubtful; see the notes after them.", "structure": {"cell": {"a": 12.6, "b": 3.937, "c": 9.457, "beta": 115.49}, "sites": [["Bi", "4i", 0.2117, 0, 0.764], ["In", "2a", 0, 0, 0], ["S", "4i", 0.1624, 0, 0.2837], ["S", "4i", 0.3806, 0, 0.0592], ["I", "2d", 0, 0.5, 0.5]], "relaxed_in": "r²SCAN+rVV10", "starting_structure": "a calculated one, made by putting other elements into a structure from the Materials Project or the Crystallography Open Database and relaxing it with the learned potential PET-OMat"}, "values": {"refractive_index_at_long_wavelengths": 3.14, "electronic_permittivity": 9.88, "refractive_index_at_589_nm": 3.78, "refractive_index_at_589_nm_by_polarisation": {"at 25° from c": 3.53, "along b": 3.77, "at 50° from a": 4.01}, "birefringence_at_long_wavelengths": 0.313, "birefringence_at_589_nm": 0.482, "abbe_number": null, "onset_of_direct_absorption_at_1_per_μm_eV": 1.7, "onset_above_band_gap_eV": 0.05, "onset_of_direct_absorption_at_10_per_μm_eV": 2.4, "direct_absorption_at_589_nm_per_μm": 6.6, "efficiency_of_an_ideal_solar_cell_0.5_μm_thick_by_direct_absorption_percent": 27.4}, "ground_state": {"method": "r²SCAN+rVV10", "program": "dft", "energy_above_hull_meV_per_atom": 13, "magnetic_order": "none"}, "notes_on_the_results": {"notes": ["Every transition is moved up by 0.40 eV, which without the coupling would make the least direct gap 2.14 eV, as in HSE06. The coupling narrows r²SCAN's least direct gap by 0.44 eV, to 1.31 eV, which the shift makes 1.70 eV. It narrows r²SCAN's band gap by 0.38 eV, and the same change turns the 2.04 eV in HSE06 into 1.66 eV.", "The polarisations' onsets lie close together: their spread, from where one reaches 1 per μm to where all do, is 0.07 eV.", "Up to 9 eV, the mean ε₂, smoothed by 0.1 eV, has peaks of 13 at 3.2 eV, 13 at 4.7 eV and 4.9 at 7.8 eV.", "Light of 589 nm lies above the direct gap, so the index there is the real part of a complex one, which we haven't tested and which can change fast with the wavelength. The mean index rises by 0.5905 from 656 to 486 nm, for an Abbe number of 4.7, which doesn't count, since the crystal absorbs at or near those wavelengths.", "Sunlight (AM1.5G) offers 23.8 mA/cm² above the band gap of 1.66 eV, of which a film 500 nm thick on a mirror, with no reflection at its front, absorbs 22.0. With only the radiative loss of a perfect absorber with that gap, a film's efficiency would be 27.4%.", "Without the coupling, by the same functional and shift, absorption would reach 1 per μm at 2.37 eV, which is 0.33 eV above its band gap of 2.04 eV; the spread between polarisations would be 0.34 eV; the index at 589 nm would be 3.42; a film's efficiency would be 13.7%."]}, "run_times": {"this_property": ["r²SCAN single point, 2 runs (8 atoms): 11 s (48 k-points) and 14 s (200 k-points) on 4 vCPUs (AMD EPYC).", "r²SCAN single point with band energies, 3 runs (8 atoms, 48 k-points): from 8 s (bands at 11 k-points) to 27 s (bands at 107 k-points) on 4 vCPUs, summing to 52 s.", "HSE06 single point with band energies, 2 runs (8 atoms, 54 k-points): 13 s (bands at 1 k-point) and 27 s (bands at 8 k-points) on 16 vCPUs.", "r²SCAN+SOC single point with band energies (8 atoms, 48 k-points, with a search for the band edges over many further k-points): 8 s on 16 vCPUs (Intel Xeon).", "r²SCAN+SOC single point with independent-particle optics (8 atoms, 108 k-points, 2,916-point k-mesh for the optics, 162 bands): 6.1 min on 16 vCPUs (Intel Xeon).", "r²SCAN single point with independent-particle optics (8 atoms, 108 k-points, 2,916-point k-mesh for the optics, 81 bands): 73 s on 16 vCPUs (Intel Xeon).", "r²SCAN single point with independent-particle optics (8 atoms, 108 k-points, 81 bands, k·p interpolation between the k-points): 60 s on 4 vCPUs (Intel Xeon).", "Together these used 2.3 vCPU-hours."]}}